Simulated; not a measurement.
{"formula": "Rb3Pu(PO4)2", "space_group": "C2/m", "property": "orbital make-up of the electronic states", "method": {"name": "r²SCAN+U (U = 1 eV on Pu), with Löwdin's projections of the states", "program": "dft", "known_error": "We haven't tested it with a U on an f shell, and without a U another choice of orbitals often changes a share by 10 to 60% of itself, and typically moves a centre by 0.1 eV, or by 0.3 for an early metal's d and 0.7 for a metal's p."}, "notes": ["The DFT code projects the states on free atoms' orbitals, made orthogonal by Löwdin's method, and our own script averages over energy, so counts and shares are approximate.", "A shell's centre is the mean energy of the middle 80% of its filled states, over all its element's atoms, and its marks are the means around their 10% and 90% points. Its count includes its share of the bonds, so a formally empty shell has one too.", "What a shell has below the lowest energy that is counted, as in the 2s bands of N, O and F, is left out, so its count can be short.", "Energies are from the valence-band top, and states are counted down to −12 eV, or −17 for Rb 4p. A shell may have gaps between its marks, so its centre is a mean and needn't be a level. Weight in a distant band can pull a mark far out, and the centre too.", "The U lowers the filled states of the shell that it acts on and raises the empty ones, so these figures depend on its size.", "In reality the 5f states of Pu are much changed by spin–orbit coupling and by correlation, which are left out, so their figures are only a rough guide.", "The shares of the highest filled and the lowest empty state are means over any states that are degenerate with them. Those within 0.3 eV can differ, since a flatter band nearby can outweigh that state.", "The rest of the states lies in shells that aren't named, such as most elements' outer s, or in no orbital, as between the atoms. Most metals' empty p shells aren't projected on, so their neighbours' counts and shares take in part of that weight.", "The d shell of Pu is wide enough to take in part of the neighbours' states, so its weight in the filled states can be too high.", "These states are calculated without spin–orbit coupling, which would split Rb 4p.", "The remaining notes are on the crystal's structure and ground state.", "With spin–orbit coupling a gap in r²SCAN+U is usually too narrow, so it needn't be nearer the real one than the gap without.", "r²SCAN+U can choose the wrong magnetic order, or give one to a crystal that really has none."], "caution": "The crystal's structure or ground state is in some doubt; see the notes after the results.", "values": {"filled_shells": {"Rb 4p": {"electrons_per_atom": 6.0, "centre_eV": -11.1, "lower_mark_eV": -11.6, "upper_mark_eV": -10.7}, "Pu 6d": {"electrons_per_atom": 1.2, "centre_eV": -5.66, "lower_mark_eV": -9.7, "upper_mark_eV": -3.0}, "Pu 5f": {"electrons_per_atom": 5.2, "centre_eV": -0.44, "lower_mark_eV": -2.5, "upper_mark_eV": 0.0}, "P 3p": {"electrons_per_atom": 1.1, "centre_eV": -6.62, "lower_mark_eV": -7.7, "upper_mark_eV": -4.8}, "O 2p": {"electrons_per_atom": 5.0, "centre_eV": -4.34, "lower_mark_eV": -7.5, "upper_mark_eV": -2.3}}, "shares_within_0.3_eV_of_the_valence_band_top_percent": {"Pu 5f": 94, "O 2p": 4, "the rest": 1}, "shares_within_0.3_eV_of_the_conduction_band_bottom_percent": {"Pu 5f": 92, "O 2p": 4, "the rest": 3}, "shares_of_the_highest_filled_state_percent": {"Pu 5f": 97, "O 2p": 2, "the rest": 1}, "shares_of_the_lowest_empty_state_percent": {"Pu 5f": 93, "O 2p": 3, "P 3p": 1, "the rest": 4}, "other_spins_edge_below_the_valence_band_top_eV": 2.09, "other_spins_edge_above_the_conduction_band_bottom_eV": 1.13, "top_and_bottom_have_opposite_spins": false}, "structure": {"cell": {"a": 9.98, "b": 5.747, "c": 8.241, "beta": 91.15}, "sites": [["Rb", "2a", 0, 0, 0], ["Rb", "4i", 0.3136, 0, 0.2365], ["Pu", "2c", 0, 0, 0.5], ["P", "4i", 0.3454, 0, 0.7258], ["O", "4i", 0.22, 0, 0.6117], ["O", "4i", 0.3035, 0, 0.9018], ["O", "8j", 0.0683, 0.2806, 0.3101]], "relaxed_in": "r²SCAN+U (U = 1 eV on Pu)", "starting_structure": "a calculated one from the Alexandria database"}, "ground_state": {"method": "r²SCAN+U", "program": "dft", "energy_above_hull_meV_per_atom": 0, "magnetic_order": "ferromagnetic", "kind_of_order_is_decided_in_this_method": false}, "notes_on_the_results": {"notes": ["The highest energy at which Rb 4p holds most of the states is −10.74 eV, and the next band begins 1.10 eV above that.", "The remaining notes are on the crystal's structure and ground state.", "The crystal's relaxation moved far from the starting structure.", "The crystal's relaxation began in space group P-3m1 with 14 atoms in the primitive cell, and didn't keep that symmetry.", "The ground state's moments on plutonium are the spins alone, without the orbital moments that spin–orbit coupling brings. The real moments on plutonium, and their order, may be quite different, or they may vanish.", "The magnetic order is undecided, since the lowest states are too close to rank with confidence.", "The electrons with a U may settle in several states, and this is the lowest that a search found in this cell. An order of f orbitals can distort a crystal far more here than it really does."]}, "run_times": {"this_property": ["r²SCAN+U single point with density of states (14 atoms, 75 k-points, 847-point k-mesh for the density of states, spin-polarised): 1.7 min on 16 vCPUs (Intel Xeon)."]}}